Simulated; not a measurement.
{"formula": "InGa4S7", "space_group": "Pmn2_1", "property": "orbital make-up of the electronic states", "method": {"name": "r²SCAN+rVV10, with Löwdin's projections of the states", "program": "our DFT code", "known_error": "In our tests on 61 crystals, our DFT code and VASP agreed within 0.05 eV on a centre and 1 point on a share nine times in ten, but another choice of orbitals often changes a share by 10 to 60% of itself, and typically moves a centre by 0.1 eV, or by 0.3 for an early metal's d and 0.7 for a metal's p."}, "notes": ["Our DFT code projects the states on free atoms' orbitals, made orthogonal by Löwdin's method, and our own script averages over energy, so counts and shares are approximate.", "A shell's centre is the mean energy of the middle 80% of its filled states, over all its element's atoms, and its marks are the means around their 10% and 90% points. Its count includes its share of the bonds, so a formally empty shell has one too.", "Energies are from the valence-band top, and states are counted down to −17 eV. A shell may have gaps between its marks, so its centre is a mean and needn't be a level. Weight in a distant band can pull a mark far out, and the centre too.", "The shares of the highest filled and the lowest empty state are means over any states that are degenerate with them. Those within 0.3 eV can differ, since a flatter band nearby can outweigh that state.", "The rest of the states lies in shells that aren't named, such as most elements' outer s, or in no orbital, as between the atoms.", "These states are calculated without spin–orbit coupling, which would split In 5p.", "The remaining notes are on the crystal's structure and ground state.", "r²SCAN+rVV10 can choose the wrong magnetic order, or give one to a crystal that really has none."], "caution": "The crystal's structure or ground state is in some doubt; see the notes after the results.", "values": {"filled_shells": {"In 5s": {"electrons_per_atom": 1.3, "centre_eV": -3.76, "lower_mark_eV": -7.8, "upper_mark_eV": 0.0}, "In 5p": {"electrons_per_atom": 1.2, "centre_eV": null, "lower_mark_eV": null, "upper_mark_eV": -0.2}, "Ga 4s": {"electrons_per_atom": 0.9, "centre_eV": -7.83, "lower_mark_eV": -13.8, "upper_mark_eV": -4.4}, "Ga 4p": {"electrons_per_atom": 1.7, "centre_eV": null, "lower_mark_eV": null, "upper_mark_eV": -2.1}, "S 3p": {"electrons_per_atom": 4.6, "centre_eV": -2.77, "lower_mark_eV": -6.0, "upper_mark_eV": -0.8}}, "shares_within_0.3_eV_of_the_valence_band_top_percent": {"S 3p": 45, "In 5s": 31, "In 5p": 19, "Ga 4p": 2, "the rest": 3}, "shares_within_0.3_eV_of_the_conduction_band_bottom_percent": {"In 5s": 43, "S 3p": 33, "In 5p": 16, "Ga 4p": 3, "Ga 4s": 1, "the rest": 4}, "shares_of_the_highest_filled_state_percent": {"S 3p": 54, "In 5s": 27, "In 5p": 15, "Ga 4p": 2, "the rest": 3}, "shares_of_the_lowest_empty_state_percent": {"In 5s": 41, "S 3p": 37, "In 5p": 12, "Ga 4s": 3, "Ga 4p": 2, "the rest": 4}}, "structure": {"cell": {"a": 14.892, "b": 6.299, "c": 5.989}, "sites": [["In", "2a", 0, 0.0518, 0], ["Ga", "4b", 0.1234, 0.3447, 0.4802], ["Ga", "4b", 0.2442, 0.8215, 0.4873], ["S", "2a", 0, 0.1445, 0.5688], ["S", "4b", 0.1179, 0.6756, 0.6042], ["S", "4b", 0.1236, 0.3301, 0.0949], ["S", "4b", 0.2522, 0.1721, 0.5986]], "relaxed_in": "r²SCAN+rVV10", "starting_structure": "a calculated one from the Alexandria database"}, "ground_state": {"method": "r²SCAN+rVV10", "program": "our DFT code", "energy_above_hull_meV_per_atom": 83, "magnetic_order": "antiferromagnetic"}, "notes_on_the_results": {"notes": ["Part of In 5p lies far down, among the s bands, which pull its lower mark down to −13.2 eV, and can pull its centre too, which comes out at −4.15 eV, so neither is given as a value.", "Part of Ga 4p lies far down, among the s bands, which pull its lower mark down to −13.3 eV, and can pull its centre too, which comes out at −6.33 eV, so neither is given as a value.", "The remaining notes are on the crystal's structure and ground state.", "Where a spin is spread over several atoms, as here, the gap in r²SCAN+rVV10 was typically about half of HSE06's in our tests."]}, "run_times": {"this_property": ["Our DFT code, r²SCAN+rVV10 single point with density of states (48 atoms, 45 k-points, 200-point k-mesh for the density of states, spin-polarised): 22 min on 16 vCPUs (AMD EPYC)."]}}